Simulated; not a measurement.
{"formula": "Y5Au4In", "space_group": "P4/mmm", "property": "optical response and colour of a metal", "method": {"name": "r²SCAN", "program": "dft", "known_error": "In our tests on 21 metals, its reflectance near 633 nm missed the measured one by 4 percentage points in the median, but by 19 to 28 in copper, TiN and AuAl₂, and in an earlier test by 38 in VN."}, "notes": ["The spectrum is that of independent particles, without local fields or spin–orbit coupling. The free electrons' damping isn't calculated, but taken as 0.1 eV. The transitions between bands are smeared by 0.1 eV, and their lifetimes, which would smooth peaks and dips, are left out.", "A reflectance is a flat surface's at normal incidence, and the colour is that of its mirror reflection in daylight. They and ε are means over polarisations. The film is free-standing and has that mean ε, and the sunlight is AM1.5G. The sphere is far smaller than the wavelength, and a value for a range is a mean over photon energy.", "r²SCAN puts the filled d bands of Au too high, so any transitions from them begin too low, in a true metal by some tenths of an eV.", "The lowest plasmon is taken as the first energy at which ε₁ rises through zero with an ε₂ under 2, or under 5 if that zero is sharp. The strongest peak of energy loss can lie far higher. Over 8 eV ε₁ often grazes zero, so the plasmon can be many eV wide, and another zero could have counted. Its energy hasn't been tested against measurement."], "values": {"unscreened_plasma_energy_of_free_electrons_eV": 4.52, "least_unscreened_plasma_energy_over_polarisations_eV": 4.01, "polarisation_of_plasmon_and_onset": "across c", "lowest_plasmon_eV": 11.08, "interband_onset_eV": null, "reflectance_percent": {"450 nm": 41, "550 nm": 45, "633 nm": 50, "650 nm": 51}, "permittivity_at_633_nm": {"ε1": -2.7, "ε2": 11}, "interband_ε2": {"0.5 eV": 69, "0.75 eV": 46, "1 eV": 21, "1.25 eV": 17, "1.5 eV": 13, "2 eV": 11, "3 eV": 9.6, "5 eV": 5.9}, "plasmonic_quality_−ε1/ε2_at_633_nm": 0.24, "colour_CIELAB": {"L*": 73, "a*": 3, "b*": 4, "C*": 5}, "sunlight_absorbed_by_an_opaque_piece_percent": 42, "daylight_through_a_10_nm_film_percent": 39, "width_of_hyperbolic_range_eV": 0.0, "absorption_of_a_small_sphere_in_water_um2_per_um3": {"400 to 700 nm": 23, "700 to 1350 nm": 7.9}, "mean_interband_ε2_from_800_to_2500_nm": 29}, "structure": {"cell": {"a": 3.598, "c": 18.375}, "sites": [["Y", "1a", 0, 0, 0], ["Y", "2g", 0, 0, 0.1942], ["Y", "2g", 0, 0, 0.3878], ["Au", "2h", 0.5, 0.5, 0.0969], ["Au", "2h", 0.5, 0.5, 0.294], ["In", "1d", 0.5, 0.5, 0.5]], "relaxed_in": "r²SCAN", "starting_structure": "a calculated one from the Alexandria database"}, "ground_state": {"method": "r²SCAN", "program": "dft", "energy_above_hull_meV_per_atom": 37, "magnetic_order": "none"}, "notes_on_the_results": {"notes": ["The free electrons' plasma energy is 4.52 eV (4.8 across c and 4.0 along c). The plasmon is given for light polarised across c, where the crystal conducts best. That polarisation's ε₁ first rises through zero at 2.36 eV, but with an ε₂ of 10 that is too damped to count as a plasmon. The lowest zero that is sharp, or has little loss, is the plasmon at 11.08 eV.", "Up to 8 eV, the mean ε₂ of the transitions between bands has a local peak of 7.5 at 5.6 eV. For light polarised across c, the ε₂ of the transitions between bands is already over 1 at 0.3 eV, the lowest energy that is looked at, so no onset is given. A clear window, in which it stays under 1 just above the plasmon, is looked for only where the plasmon lies under 5 eV.", "Between 0.5 and 5 eV, a small sphere of it in water absorbs with its most prominent peak at 4.64 eV, where its cross-section for each volume is 62 μm² per μm³ and ε is −0.26 + 5.9i for the polarisation that absorbs most. The sphere's plasmon needs ε₁ near −3.5 and a small ε₂.", "From 4.18 eV to 4.69 eV, ε₁ is negative for one polarisation and positive for another, and that is the widest of several such stretches. But to count as hyperbolic it has to be larger in size than ε₂ in both, and no such range is 0.05 eV wide. Within that stretch it comes nearest at 4.62 eV, where ε is −0.33 + 6.0i across c and 0.36 + 6.3i along c."]}, "run_times": {"this_property": ["r²SCAN single point with independent-particle optics (10 atoms, 288 k-points, 169 bands, k·p interpolation between the k-points): 1.8 min on 4 vCPUs (AMD EPYC)."]}}